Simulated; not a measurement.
{"formula": "ZrAs", "space_group": "P6_3/mmc", "property": "electron–phonon coupling and superconductivity", "method": {"name": "Harmonic phonons and their coupling to the electrons by linear response in r²SCAN, without spin–orbit coupling, and then the isotropic Eliashberg equations, with an assumed μ* of 0.13, the conventional value (arXiv:cond-mat/9604124), which we take at the phonons' root mean square energy", "program": "dft", "known_error": "In our tests on 39 superconductors it gave 0.3 to 5.5 times the measured transition temperature, and typically 1.3 times, on 20 its λ was typically 1.5 times the value inferred from experiment, and a few metals that hardly superconduct, or don't, got transitions of up to 12 K."}, "notes": ["The mesh of phonons stands for a supercell 11 Å wide. The electrons' smearing of 0.4 eV, with which the phonons were calculated, can hide a weak charge-density wave. For the sums over the Fermi surface, the phonons and their coupling were interpolated onto a much denser mesh.", "A transition temperature of zero means that none was found down to 0.1 K."], "caution": "Some of these results are doubtful; see the notes after them.", "values": {"electron_phonon_coupling_lambda": 0.25, "lambda_by_the_element_that_moves": {"Zr": 0.14, "As": 0.1}, "three_lowest_branches_share_of_lambda_percent": 17, "most_strongly_coupled_share_of_the_zone_that_gives_half_of_lambda_percent": 29, "superconducting_temperature_K": 0.0, "superconducting_temperature_at_other_mu_star_K": {"0.10": 0, "0.16": 0}, "superconducting_temperature_anisotropic_K": 0.0, "sommerfeld_coefficient_with_phonon_enhancement_mJ_per_K2_per_mol_of_formula_units": 2.1, "states_of_both_spins_at_fermi_level_per_eV_per_atom": 0.36, "plasma_energy_eV": 2.9, "root_mean_square_fermi_speed_1e6_m_per_s": 0.44, "coupling_weighted_logarithmic_mean_phonon_energy_meV": 17, "coupling_weighted_root_mean_square_phonon_energy_meV": 20, "lambda_times_mean_square_phonon_energy_meV2": 100, "phonon_energy_below_which_half_of_lambda_lies_meV": 18, "highest_phonon_energy_meV": 33}, "structure": {"cell": {"a": 3.832, "c": 12.89}, "sites": [["Zr", "4f", "1/3", "2/3", 0.6168], ["As", "2a", 0, 0, 0], ["As", "2c", "1/3", "2/3", 0.25]], "relaxed_in": "r²SCAN", "starting_structure": "a measured one from the Crystallography Open Database"}, "ground_state": {"method": "r²SCAN", "program": "dft", "energy_above_hull_meV_per_atom": 0, "magnetic_order": "none"}, "notes_on_the_results": {"notes": ["The density of states is averaged over much less than 0.1 eV, and a mean over that range differs from it.", "With an eighth of the points on the mesh for the Fermi surface, λ comes out 2% lower. The full mesh's density of states is within 3% of the converged one. The phonons' own mesh wasn't refined. The phonons were calculated directly at none of the wavevectors that would double the primitive cell, so an instability there could be missed.", "The remaining notes are on the crystal's structure and ground state.", "Learned potentials relaxed some other structures of this formula and put them higher, and DFT didn't calculate them, so one may still be lower."]}, "run_times": {"this_property": ["r²SCAN single point, 2 runs (8 atoms): 6 s (72 k-points) and 11 s (676 k-points) on 4 vCPUs (Intel Xeon 6975P-C).", "r²SCAN relaxation (8 atoms, 300 k-points, 3 steps): 10 s on 4 vCPUs (Intel Xeon 6975P-C).", "r²SCAN DFPT electron–phonon coupling with its ground state, Boltzmann resistivity and Eliashberg equations (8 atoms, 243 k-points, 9-point q-mesh, 4,608-point fine k- and q-mesh): 14 min on 60 vCPUs (Intel Xeon).", "Together these used 14 vCPU-hours."]}}